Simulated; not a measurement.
{"series": "A radical breaks one of a surface atom's bonds (the etchant: H; the surface: β-Si₃N₄(0001) with 6.0 F and 6.0 NH per nm²; the site: 1; the bond: to *N (a back bond); the atom's end groups: F₂; the atom's bonds to the solid: 2; the earlier steps: 1 × HF)", "what_changes": "the atom that the radical attacks", "about": "These values are gathered from the members' own records, and the series may have further members that aren't given here. A pair of members is compared in the methods that have both. The methods disagree on it if two put it in opposite orders, each by more than any stated margin, and it's otherwise too close to tell if one is within that margin. Signs are counted likewise. A percentage is null where the mean size is within the margin. Agreement between methods doesn't show that they're right.", "quantities": [{"quantity": "the adsorption energy, in eV", "methods_and_checks": [{"for": ["its neighbour"], "about": "Plane-wave PAW DFT on slabs in VASP 6.6.1, with no zero-point terms. A learned potential proposed the structures, r²SCAN+rVV10 converged them, and any other method is a single point on those. For five abstractions of H from silanes and germane by H or Br atoms in the gas, whose measured activation energies are 0.03 to 0.22 eV, r²SCAN+rVV10 and HSE06-D3(BJ) gave no barrier, and CCSD(T) on r²SCAN+rVV10's paths was 67% too low, so all missed our mark. The highest step of one atom's removal didn't predict the measured activation energies of eight whole etches of Si and SiO₂, and missed our mark. Three of those, all by halogens or their atoms, had a stage for which no path to a stable product was found, and the other five were off by 0.8 eV on average (about 80%). These checks, and any counts of repeated searches, are from calculations in our DFT code, another code. The quickest 26 of 28 steps that were searched afresh in both codes had the same sort of outcome, though in one a search found only a part of the path. Their r²SCAN+rVV10 barriers and other energies differed by a mean 0.018 eV (under 2%), and by at most 0.05 eV but for two reaction energies (0.13 and 0.28 eV), whose searches probably found different products. The other 2 weren't compared. RPBE has no dispersion term, so can put a state that dispersion binds, as it does a large adsorbed molecule, far too high. The methods' agreement is therefore also counted without it."}, {"for": ["the reacting one"], "about": "Plane-wave PAW DFT on slabs in VASP 6.6.1, with no zero-point terms. A learned potential proposed the structures, r²SCAN+rVV10 converged them, and any other method is a single point on those. For five abstractions of H from silanes and germane by H or Br atoms in the gas, whose measured activation energies are 0.03 to 0.22 eV, r²SCAN+rVV10 and HSE06-D3(BJ) gave no barrier, and CCSD(T) on r²SCAN+rVV10's paths was 67% too low, so all missed our mark. The highest step of one atom's removal didn't predict the measured activation energies of eight whole etches of Si and SiO₂, and missed our mark. Three of those, all by halogens or their atoms, had a stage for which no path to a stable product was found, and the other five were off by 0.8 eV on average (about 80%). These checks, and any counts of repeated searches, are from calculations in our DFT code, another code. The quickest 26 of 28 steps that were searched afresh in both codes had the same sort of outcome, though in one a search found only a part of the path. Their r²SCAN+rVV10 barriers and other energies differed by a mean 0.018 eV (under 2%), and by at most 0.05 eV but for two reaction energies (0.13 and 0.28 eV), whose searches probably found different products. The other 2 weren't compared. RPBE has no dispersion term, so can put a state that dispersion binds, as it does a large adsorbed molecule, far too high. The methods' agreement is therefore also counted without it. A value “on a cluster” is a hybrid's on the slab, corrected to the named method on a cluster that is cut from it, and so isn't independent of that hybrid's."}], "members": [{"member": "its neighbour", "note": "Its own record lists a doubt.", "r²SCAN+rVV10": -0.06, "HSE06-D3(BJ)": -0.03, "rev-vdW-DF2": -0.06, "RPBE": 0.05}, {"member": "the reacting one", "note": "Its own record lists a doubt. In its product the site's dative bond has parted too.", "r²SCAN+rVV10": -0.06, "HSE06-D3(BJ)": -0.03, "rev-vdW-DF2": -0.06, "RPBE": 0.05, "ωB97M-V on a cluster": 0.01}], "agreement": {"margin": 0.03, "all methods but RPBE and ωB97M-V on a cluster": {"on_each_member's_sign": {"agree": 0, "disagree": 0, "too_close_to_tell": 2}, "on_each_pair's_order": {"agree": 0, "disagree": 0, "too_close_to_tell": 1}}, "all methods": {"on_each_member's_sign": {"agree": 0, "disagree": 2}, "on_each_pair's_order": {"agree": 0, "disagree": 0, "too_close_to_tell": 1}}, "HSE06-D3(BJ) against r²SCAN+rVV10": {"on_each_member's_sign": {"agree": 0, "disagree": 0, "too_close_to_tell": 2}, "on_each_pair's_order": {"agree": 0, "disagree": 0, "too_close_to_tell": 1}, "mean_difference": 0.03, "mean_absolute_difference_as_percent_of_the_mean_size": 50.0, "mean_absolute_difference_in_changes_between_members_as_percent_of_their_mean_size": null}, "rev-vdW-DF2 against r²SCAN+rVV10": {"on_each_member's_sign": {"agree": 2, "disagree": 0}, "on_each_pair's_order": {"agree": 0, "disagree": 0, "too_close_to_tell": 1}, "mean_difference": 0.0, "mean_absolute_difference_as_percent_of_the_mean_size": 0.0, "mean_absolute_difference_in_changes_between_members_as_percent_of_their_mean_size": null}, "RPBE against r²SCAN+rVV10": {"on_each_member's_sign": {"agree": 0, "disagree": 2}, "on_each_pair's_order": {"agree": 0, "disagree": 0, "too_close_to_tell": 1}, "mean_difference": 0.11, "mean_absolute_difference_as_percent_of_the_mean_size": 183.3, "mean_absolute_difference_in_changes_between_members_as_percent_of_their_mean_size": null}}}, {"quantity": "the reaction energy, in eV", "methods_and_checks": [{"for": ["its neighbour"], "about": "Plane-wave PAW DFT on slabs in VASP 6.6.1, with no zero-point terms. A learned potential proposed the structures, r²SCAN+rVV10 converged them, and any other method is a single point on those. For five abstractions of H from silanes and germane by H or Br atoms in the gas, whose measured activation energies are 0.03 to 0.22 eV, r²SCAN+rVV10 and HSE06-D3(BJ) gave no barrier, and CCSD(T) on r²SCAN+rVV10's paths was 67% too low, so all missed our mark. The highest step of one atom's removal didn't predict the measured activation energies of eight whole etches of Si and SiO₂, and missed our mark. Three of those, all by halogens or their atoms, had a stage for which no path to a stable product was found, and the other five were off by 0.8 eV on average (about 80%). These checks, and any counts of repeated searches, are from calculations in our DFT code, another code. The quickest 26 of 28 steps that were searched afresh in both codes had the same sort of outcome, though in one a search found only a part of the path. Their r²SCAN+rVV10 barriers and other energies differed by a mean 0.018 eV (under 2%), and by at most 0.05 eV but for two reaction energies (0.13 and 0.28 eV), whose searches probably found different products. The other 2 weren't compared. RPBE has no dispersion term, so can put a state that dispersion binds, as it does a large adsorbed molecule, far too high. The methods' agreement is therefore also counted without it."}, {"for": ["the reacting one"], "about": "Plane-wave PAW DFT on slabs in VASP 6.6.1, with no zero-point terms. A learned potential proposed the structures, r²SCAN+rVV10 converged them, and any other method is a single point on those. For five abstractions of H from silanes and germane by H or Br atoms in the gas, whose measured activation energies are 0.03 to 0.22 eV, r²SCAN+rVV10 and HSE06-D3(BJ) gave no barrier, and CCSD(T) on r²SCAN+rVV10's paths was 67% too low, so all missed our mark. The highest step of one atom's removal didn't predict the measured activation energies of eight whole etches of Si and SiO₂, and missed our mark. Three of those, all by halogens or their atoms, had a stage for which no path to a stable product was found, and the other five were off by 0.8 eV on average (about 80%). These checks, and any counts of repeated searches, are from calculations in our DFT code, another code. The quickest 26 of 28 steps that were searched afresh in both codes had the same sort of outcome, though in one a search found only a part of the path. Their r²SCAN+rVV10 barriers and other energies differed by a mean 0.018 eV (under 2%), and by at most 0.05 eV but for two reaction energies (0.13 and 0.28 eV), whose searches probably found different products. The other 2 weren't compared. RPBE has no dispersion term, so can put a state that dispersion binds, as it does a large adsorbed molecule, far too high. The methods' agreement is therefore also counted without it. A value “on a cluster” is a hybrid's on the slab, corrected to the named method on a cluster that is cut from it, and so isn't independent of that hybrid's."}], "members": [{"member": "its neighbour", "note": "Its own record lists a doubt. It's to the lowest product found. The first search's product gives +0.81 eV in r²SCAN+rVV10.", "r²SCAN+rVV10": -0.05, "HSE06-D3(BJ)": 0.04, "rev-vdW-DF2": -0.21, "RPBE": -0.28}, {"member": "the reacting one", "note": "Its own record lists a doubt. In its product the site's dative bond has parted too.", "r²SCAN+rVV10": -0.11, "HSE06-D3(BJ)": 0.16, "rev-vdW-DF2": -0.24, "RPBE": -0.53, "ωB97M-V on a cluster": 0.18}], "agreement": {"margin": 0.03, "all methods but RPBE and ωB97M-V on a cluster": {"on_each_member's_sign": {"agree": 0, "disagree": 2}, "on_each_pair's_order": {"agree": 0, "disagree": 1}}, "all methods": {"on_each_member's_sign": {"agree": 0, "disagree": 2}, "on_each_pair's_order": {"agree": 0, "disagree": 1}}, "HSE06-D3(BJ) against r²SCAN+rVV10": {"on_each_member's_sign": {"agree": 0, "disagree": 2}, "on_each_pair's_order": {"agree": 0, "disagree": 1}, "mean_difference": 0.18, "mean_absolute_difference_as_percent_of_the_mean_size": 225.0, "mean_absolute_difference_in_changes_between_members_as_percent_of_their_mean_size": 300.0}, "rev-vdW-DF2 against r²SCAN+rVV10": {"on_each_member's_sign": {"agree": 2, "disagree": 0}, "on_each_pair's_order": {"agree": 0, "disagree": 0, "too_close_to_tell": 1}, "mean_difference": -0.145, "mean_absolute_difference_as_percent_of_the_mean_size": 181.2, "mean_absolute_difference_in_changes_between_members_as_percent_of_their_mean_size": 50.0}, "RPBE against r²SCAN+rVV10": {"on_each_member's_sign": {"agree": 2, "disagree": 0}, "on_each_pair's_order": {"agree": 1, "disagree": 0}, "mean_difference": -0.325, "mean_absolute_difference_as_percent_of_the_mean_size": 406.3, "mean_absolute_difference_in_changes_between_members_as_percent_of_their_mean_size": 316.7}}}]}